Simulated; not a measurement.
{"formula": "Ba8Ni2Cu", "space_group": "C2/m", "property": "relaxed structure and formation energy", "method": {"name": "r²SCAN", "program": "dft", "known_error": "On alloys and other crystals with few anions or none in our tests, it missed measured formation enthalpies by 0.05 eV per atom and volumes by 1.5% on average. Its competing phases and elements may have used any of our builds. Put on one zero, their energies agreed within 0.13 meV per atom in nine of ten, but about one magnetic run in fifty ended in another state."}, "notes": ["A learned potential took the relaxation's first steps, and DFT finished it. No distortion of lower symmetry was looked for, except any that an order of spins or orbitals brings, so the crystal may be unstable against one.", "The hull is built from a list of measured and predicted phases of these elements, in the same method. Most of those were relaxed by a learned potential and then loosely by DFT, which in a few left the potential's cell as it was.", "In our tests the cohesive energies of 22 transition metals missed by 0.4 eV per atom on average, and a compound carries its elements' errors in proportion.", "The states at the Fermi level are averaged over about 0.1 eV.", "A label such as Ba1 counts that element's sites, in the structure's order.", "The formation energy is relative to bcc Ba, ferromagnetic fcc Ni and fcc Cu.", "Our list of phases has no other structure of this formula, so none was compared."], "caution": "Some of these results are doubtful; see the notes after them.", "structure": {"cell": {"a": 14.183, "b": 10.999, "c": 6.751, "beta": 91.65}, "sites": [["Ba", "4i", 0.1774, 0, 0.7356], ["Ba", "4i", 0.3955, 0, 0.2567], ["Ba", "8j", 0.1108, 0.2267, 0.2363], ["Ni", "4i", 0.3886, 0, 0.758], ["Cu", "2a", 0, 0, 0]], "relaxed_in": "r²SCAN", "before_relaxation": {"source": "a calculated one from the Alexandria database", "space_group": "C2/m", "cell": {"a": 14.184, "b": 11.115, "c": 6.737, "beta": 92.37}, "sites": [["Ba", "4i", 0.1744, 0, 0.7337], ["Ba", "4i", 0.3929, 0, 0.2534], ["Ba", "8j", 0.1111, 0.2265, 0.2377], ["Ni", "4i", 0.3883, 0, 0.7522], ["Cu", "2a", 0, 0, 0]]}}, "values": {"formation_energy_eV_per_atom": 0.091, "energy_above_hull_meV_per_atom": 104, "cohesive_energy_eV_per_atom": 2.59, "band_gap_eV": 0.0, "states_at_fermi_level_per_eV_per_atom": 0.65, "unenhanced_sommerfeld_coefficient_mJ_per_K2_per_mol_of_atoms": 1.54, "density_g_per_cm3": 4.04, "volume_Å3_per_atom": 47.85, "magnetic_order": "ferromagnetic", "kind_of_order_is_decided_in_this_method": false, "net_moment_μB_per_formula_unit": 0.55, "dimensions_of_bonding": 3, "is_polar": false, "nearest_neighbours_Å": {"Ba–Ni": 2.99, "Ba–Cu": 3.13}, "neighbours": {"Ba1": "1 Ni at 2.99 Å and 1 Cu at 3.13 Å (Ni–Ba–Cu 142°)", "Ba2": "3 Ni (1 at 3.07, 1 at 3.37 and 1 at 3.39 Å)", "Ba3": "1 Ni at 3.01 Å and 1 Cu at 3.33 Å (Ni–Ba–Cu 139°)", "Ni": "6 Ba at 2.99 to 3.39 Å [octahedron, uneven bonds, angles 85 to 93°]", "Cu": "6 Ba (2 at 3.13 and 4 at 3.33 Å) [octahedron, angles 83 to 97°]"}, "energy_above_that_mixture_meV_per_atom": 104}, "notes_on_the_results": {"notes": ["The magnetic order is undecided, since no order with opposed spins was tried. DFT often gives a metal weak moments that the real one lacks, so this one's may not be real."]}, "run_times": {"relaxation_and_ground_state": ["The learned potential PET-OMat, first guess at the structure, which DFT may not use (11 atoms): 10 s on 4 vCPUs (AMD EPYC).", "r²SCAN single point, 2 runs (11 atoms): 16 s (72 k-points, light settings) and 45 s (16 k-points, spin-polarised) on 4 vCPUs (AMD EPYC).", "r²SCAN single point, 2 runs (11 atoms, 72 k-points, spin-polarised, light settings): 18 to 32 s each on 16 vCPUs.", "r²SCAN relaxation, 3 runs (11 atoms): from 36 s (192 k-points, 5 steps) to 2.1 min (90 k-points, spin-polarised, 6 steps) on 16 vCPUs (Intel Xeon), summing to 4.5 min.", "r²SCAN single point with band energies (11 atoms, 192 k-points, bands at 149 k-points, spin-polarised): 77 s on 16 vCPUs (AMD EPYC).", "Together these used 1.8 vCPU-hours."]}}